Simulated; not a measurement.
{"formula": "PdAu2Bi2Sb2", "space_group": "C2/m", "property": "optical response and colour of a metal", "method": {"name": "r²SCAN+rVV10", "program": "dft", "known_error": "In our tests on 21 metals, its reflectance near 633 nm missed the measured one by 4 percentage points in the median, but by 19 to 28 in copper, TiN and AuAl₂, and in an earlier test by 38 in VN."}, "notes": ["The spectrum is that of independent particles, without local fields or spin–orbit coupling. The free electrons' damping isn't calculated, but taken as 0.1 eV. The transitions between bands are smeared by 0.1 eV, and their lifetimes, which would smooth peaks and dips, are left out.", "A reflectance is a flat surface's at normal incidence, and the colour is that of its mirror reflection in daylight. They and ε are means over polarisations. The film is free-standing and has that mean ε, and the sunlight is AM1.5G. The sphere is far smaller than the wavelength, and a value for a range is a mean over photon energy.", "r²SCAN+rVV10 puts the filled d bands of Au too high, so any transitions from them begin too low, in a true metal by some tenths of an eV.", "The lowest plasmon is taken as the first energy at which ε₁ rises through zero with an ε₂ under 2, or under 5 if that zero is sharp. The strongest peak of energy loss can lie far higher. Over 8 eV ε₁ often grazes zero, so the plasmon can be many eV wide, and another zero could have counted. Its energy hasn't been tested against measurement."], "caution": "The crystal's structure or ground state is in some doubt; see the notes after the results.", "values": {"unscreened_plasma_energy_of_free_electrons_eV": 5.4, "least_unscreened_plasma_energy_over_polarisations_eV": 4.9, "polarisation_of_plasmon_and_onset": "in the direction in which the crystal conducts best", "lowest_plasmon_eV": 14.4, "interband_onset_eV": null, "reflectance_percent": {"450 nm": 63, "550 nm": 65, "633 nm": 64, "650 nm": 65}, "permittivity_at_633_nm": {"ε1": -9.8, "ε2": 23}, "interband_ε2": {"0.5 eV": 76, "0.75 eV": 55, "1 eV": 53, "1.25 eV": 39, "1.5 eV": 31, "2 eV": 23, "3 eV": 13, "5 eV": 5.6}, "plasmonic_quality_−ε1/ε2_at_633_nm": 0.43, "colour_CIELAB": {"L*": 84, "a*": 0, "b*": 1, "C*": 1}, "sunlight_absorbed_by_an_opaque_piece_percent": 31, "daylight_through_a_10_nm_film_percent": 19, "width_of_hyperbolic_range_eV": 0.0, "absorption_of_a_small_sphere_in_water_um2_per_um3": {"400 to 700 nm": 13, "700 to 1350 nm": 3.7}, "mean_interband_ε2_from_800_to_2500_nm": 49}, "structure": {"cell": {"a": 12.953, "b": 4.169, "c": 7.323, "beta": 119.96}, "sites": [["Pd", "2a", 0, 0, 0], ["Au", "4i", 0.1648, 0, 0.8308], ["Bi", "4i", 0.4847, 0, 0.7259], ["Sb", "4i", 0.2401, 0, 0.2807]], "relaxed_in": "r²SCAN+rVV10", "starting_structure": "a calculated one from the Alexandria database"}, "ground_state": {"method": "r²SCAN+rVV10", "program": "dft", "energy_above_hull_meV_per_atom": 91, "magnetic_order": "none"}, "notes_on_the_results": {"notes": ["The free electrons' plasma energy is 5.40 eV (5.7 along b, 5.6 nearly perpendicular to the bc plane and 4.9 at 8° from c). The plasmon is given for light polarised in the direction in which the crystal conducts best. With the transitions between bands, the lowest plasmon lies at 14.40 eV, where that polarisation's ε₁ rises through zero and ε₂, with the free electrons' part, is 0.97.", "For light polarised in the direction in which the crystal conducts best, the ε₂ of the transitions between bands is already over 1 at 0.3 eV, the lowest energy that is looked at, so no onset is given. A clear window, in which it stays under 1 just above the plasmon, is looked for only where the plasmon lies under 5 eV.", "At 633 nm, by axis, ε is −16 + 25i at 57° from a, −7.4 + 23i along b and −5.5 + 20i at 27° from c. Depending on the polarisation, the reflectance runs from 60 to 71%, a contrast of 11 points.", "The absorption of a small sphere of it in water has no strong, clear peak between 0.5 and 5 eV, but rises to 96 μm² per μm³ by 5 eV. The sphere's plasmon needs ε₁ near −3.5 and a small ε₂.", "The remaining notes are on the crystal's structure and ground state.", "Started from a learned potential's guess instead, DFT relaxes the crystal into another form, with space group C2/m and 24.58 Å³ per atom, which is 14 meV per atom lower, and which the energy above the hull doesn't count."]}, "run_times": {"this_property": ["r²SCAN+rVV10 single point with independent-particle optics (7 atoms, 384 k-points, 96-point k-mesh for the optics, 112 bands, k·p interpolation between the k-points): 48 s on 16 vCPUs (AMD EPYC)."]}}